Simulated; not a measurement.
{"formula": "Mg5ZnO6", "space_group": "C2/m", "property": "point defect", "of": {"defect": "interstitial Zn"}, "method": {"name": "HSE06 supercell at one k-point, with the atoms held where r²SCAN left them after a search in PBEsol, and corrected for its size", "program": "VASP 6.6.1, with our DFT code for the band gap and the permittivities, and pydefect 0.10.1 for the correction"}, "notes": ["Charges from +2 to 0 were calculated, in a supercell of 96 atoms whose images lie 10.3 Å apart. There, at one mean-value k-point, away from Γ, VASP relaxed eight defect structures with PBEsol, and then, with r²SCAN, the best at each charge that the defect held. A relaxation stops, often at its first step in the second functional, once it is predicted to gain under 4 meV more in the first or 8 meV in the second, and that gain is counted. One that runs out of steps may have up to 50 meV left. The size correction (after Kumagai and Oba) uses a static permittivity of 11.3 to 11.4 by axis.", "Each charge's spin was chosen at a k-point that splits degenerate levels, and in PBEsol unless another came close there, so a higher one may be the true one. Only its likeliest places were calculated, so a lower one may have been missed. Only the nearest neighbours are listed, so longer bonds may be left out.", "The remaining notes are on the crystal's structure and ground state.", "The gap in r²SCAN is typically 20 to 30% too narrow, by our tests."], "caution": "Some of these results are doubtful; see the notes after them.", "structure": {"cell": {"a": 5.164, "b": 8.94, "c": 5.163, "beta": 109.51}, "sites": [["Mg", "2a", 0, 0, 0], ["Mg", "4g", 0, 0.3346, 0], ["Mg", "4h", 0, 0.1669, 0.5], ["Zn", "2d", 0, 0.5, 0.5], ["O", "4i", 0.2467, 0, 0.7535], ["O", "8j", 0.2472, 0.1687, 0.2479]], "relaxed_in": "r²SCAN", "starting_structure": "a calculated one from the Alexandria database"}, "values": {"host_band_gap_eV": 5.5, "stable_charges": [2, 1, 0], "further_charges_may_be_stable": true, "transition_levels": [{"charges": "+2/+1", "above_valence_band_eV": 3.86, "below_conduction_band_eV": 1.64}, {"charges": "+1/0", "above_valence_band_eV": 4.52, "below_conduction_band_eV": 0.98}]}, "ground_state": {"method": "r²SCAN", "program": "our DFT code", "energy_above_hull_meV_per_atom": 15, "magnetic_order": "none"}, "notes_on_the_results": {"notes": ["VASP then ran HSE06 on three of the defect's structures and on the perfect cell, with the atoms held. Those are the states that were stable in r²SCAN or might become so, and the hybrid hasn't tested any other charge. The valence-band top is the perfect cell's highest level, moved by r²SCAN's step from its k-point to the true top, and the gap of 5.5 eV is HSE06's by our DFT code.", "As the Fermi level rises through the gap, the defect's charge goes from +2 to +1, then 0. (+2/+1) lies 3.86 eV above the valence-band top and 1.64 eV below the conduction-band bottom. (+1/0) lies 4.52 eV above the valence-band top and 0.98 eV below the conduction-band bottom. No negative state was found to be stable in the gap.", "Counting from the valence-band top, the study from r²SCAN's energies, in the same gap, has (+2/+1) at 3.88 eV; (+1/0) at 4.55 eV.", "At a charge of +2, it has 4 O at 1.86 to 2.18 Å and 1 Zn at 2.22 Å, and one Zn atom has moved 0.9 Å away from it. At a charge of +1, with one unpaired electron and 50% of the atoms' spin on two Zn, it has 3 O at 1.91 Å and 1 Zn at 2.11 Å, and one Zn atom has moved 1.1 Å away from it. At a charge of 0, it has 3 O at 1.96 Å and 1 Zn at 2.02 Å, and one Zn atom has moved 1.0 Å away from it.", "At a charge of 0, HSE06 leaves a force of 0.9 eV/Å, net of any in the perfect cell, on an atom, so that state might gain up to some tenths of an eV by relaxing.", "No run was made at a negative charge, since the search stops where PBEsol shows no level of the defect's own for more electrons, so such a state isn't ruled out.", "HSE06 often makes so wide a gap too narrow, by a few tenths of an eV or, in the widest, by over 2 eV, so levels may lie further from one edge or both than is given, and one just inside the true gap may be missed."], "on_the_method": {"known_error": "This sort of defect wasn't checked systematically, but donors' levels deeper than 0.1 eV were 0.3 eV from measured ones on average, and anion vacancies' 0.5 eV."}}, "run_times": {"this_property": ["Our DFT code, r²SCAN single point (12 atoms, 84 k-points): 6 s on 4 vCPUs (AMD EPYC).", "Our DFT code, HSE06 single point with band energies (12 atoms, 60 k-points, bands at 2 k-points): 35 s on 16 vCPUs (AMD EPYC).", "Our DFT code, r²SCAN single point with band energies (12 atoms, 192 k-points, bands at 4 k-points): 11 s on 4 vCPUs (AMD EPYC).", "Our DFT code, r²SCAN DFPT Γ-point phonons, permittivity and Born charges with their ground state (12 atoms, 84 k-points, further k-points of its own for the field's response): 22 s on 16 vCPUs (AMD EPYC).", "pydefect, finite-size charge corrections, 10 runs: 2 s each on 4 vCPUs, summing to 20 s.", "Its runs, timed or not, include those on the perfect crystal, and the semilocal search for the defect's structures."]}}